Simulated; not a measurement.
{"formula": "Zr3Fe2Co", "space_group": "P4/mmm", "property": "magnetic ground state among collinear orders", "method": {"name": "r²SCAN", "program": "dft", "known_error": "On metals of V to Ni other than oxides and halides in our tests, it told rightly whether a magnet has a net moment or is an antiferromagnet in 82 of 96, made strong magnets' net moments 14% too large on average, and gave moments to 13 of 22 that have no magnetic order. Its competing phases and elements may have used any of our builds. Put on one zero, their energies agreed within 0.13 meV per atom in nine of ten, but about one magnetic run in fifty ended in another state."}, "notes": ["The moments are spins alone, and a site's is that within a sphere whose radius is about 0.4 of its atom's shortest bond.", "A label such as Zr1 counts that element's sites, in the structure's order.", "Moments that are too large can reverse the polarisation's sign, as they do in iron.", "r²SCAN puts the magnetic metals Cr, Fe and Co too low in energy beside many of their compounds, so one that has been made can seem unstable, most of all where that element is among its competing phases.", "In our tests r²SCAN made most magnetic metals' net moments too large, a few by over half. A weak moment can be several times too large, and even a large one may not be real."], "caution": "Some of these results are doubtful; see the notes after them.", "structure": {"cell": {"a": 3.201, "c": 9.637}, "sites": [["Zr", "1a", 0, 0, 0], ["Zr", "2g", 0, 0, 0.3312], ["Fe", "2h", 0.5, 0.5, 0.1684], ["Co", "1d", 0.5, 0.5, 0.5]], "relaxed_in": "r²SCAN", "starting_structure": "a guess, made by putting other elements into a known structure and scaling its cell"}, "values": {"magnetic_order": "ferrimagnetic", "kind_of_order_is_decided_in_this_method": true, "net_moment_μB_per_formula_unit": 2.04, "magnetisation_T": 0.24, "site_moments_μB": {"Zr1": -0.52, "Zr2": -0.41, "Fe": 1.69, "Co": 1.39}, "spin_polarisation_at_fermi_level_percent": -19, "list_of_orders": [{"order": "parallel spins on Fe and Co with Zr1 opposed", "energy_meV_per_magnetic_atom": 0}, {"order": "spins opposed in none of the Co–Fe pairs at 3.20 Å, half of the Fe–Fe pairs at 3.20 Å and none at 3.25 Å", "energy_meV_per_magnetic_atom": 13.0}, {"order": "spins opposed in none of the Co–Fe pairs at 3.20 Å, none of the Fe–Fe pairs at 3.20 Å and all at 3.25 Å", "energy_meV_per_magnetic_atom": 13.3}, {"order": "spins opposed in all of the Co–Fe pairs at 3.20 Å, none of the Fe–Fe pairs at 3.20 Å and all at 3.25 Å", "energy_meV_per_magnetic_atom": 16.8}, {"order": "Co opposed to Fe (spins opposed in all of the Co–Fe pairs at 3.20 Å, none of the Fe–Fe pairs at 3.20 Å and none at 3.25 Å)", "energy_meV_per_magnetic_atom": 32}]}, "ground_state": {"method": "r²SCAN", "program": "dft", "energy_above_hull_meV_per_atom": 80}, "notes_on_the_results": {"notes": ["By their coarse meshes of k-points, the list's energies can be several meV off.", "The polarisation is averaged over about 0.1 eV, and is negative since it favours the minority spin.", "This is the lowest state found from 20 collinear starts. The list's distances and energies, per Fe or Co atom, are from rougher runs with fewer k-points, on the structure relaxed from parallel spins. With the two compared states relaxed and with the full k-points, the best other state whose large spins aren't parallel lies 6.3 meV per Fe or Co atom higher. The list leaves out further states, from +16.9 up.", "The best other state, which lay at +13.0 meV per Fe or Co atom in the rougher runs, has relaxed into a structure that differs from the ground state's by a strain of up to 1.5%. A start with parallel spins that is relaxed from there reaches no clearly lower form."]}}